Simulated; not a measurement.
{"formula": "Ru2NbAl", "space_group": "Fm-3m", "property": "electron–phonon coupling and superconductivity", "method": {"name": "An attempt at harmonic phonons and their coupling to the electrons by linear response in r²SCAN, without spin–orbit coupling, and then at the isotropic Eliashberg equations, with an assumed μ* of 0.13, the conventional value (arXiv:cond-mat/9604124), which we take at the phonons' root mean square energy", "program": "dft"}, "notes": ["The DFT code relaxed the crystal again in r²SCAN, where its volume is the same. Linear response gave its harmonic phonons and their coupling to the electrons, on a mesh that stands for a supercell 13 Å wide. The electrons' smearing of 0.4 eV, with which the phonons were calculated, can hide a weak charge-density wave. For the sums over the Fermi surface, the phonons and their coupling were interpolated onto a much denser mesh."], "caution": "Some of these results are doubtful; see the notes after them.", "values": {"electron_phonon_coupling_lambda": null, "superconducting_temperature_K": null}, "structure": {"cell": {"a": 6.154}, "sites": [["Ru", "8c", 0.25, 0.25, 0.25], ["Nb", "4a", 0, 0, 0], ["Al", "4b", 0.5, 0.5, 0.5]], "relaxed_in": "r²SCAN", "starting_structure": "a measured one from the Crystallography Open Database"}, "ground_state": {"method": "r²SCAN", "program": "dft", "energy_above_hull_meV_per_atom": 0, "magnetic_order": "none"}, "notes_on_the_results": {"notes": ["No value is given. It is a semimetal or a poor metal, with a plasma energy of 0.9 eV in r²SCAN, whose few carriers depend too much on the functional and the mesh.", "The run's numbers follow all the same. They may be far off.", "Coupling: λ = 0.03, with 0.04 states per eV per atom at r²SCAN's Fermi level. The phonons that couple have a logarithmic mean of 20.3 meV and a root mean square of 23.6 meV, so λ⟨ω²⟩ = 17 meV². That product goes inversely as the mass of the atoms that move, so it weighs light atoms most, and compares the strength of scattering only between crystals of like masses. The highest phonon is 46.0 meV.", "Phonons under 21.1 meV give half of λ. By wavevector, the 1% of the zone that couples most strongly gives half. The three lowest of the 12 branches give 48%. By the atoms that move, Ru gives 0.02, Nb gives 0.01 and Al gives 0.00.", "Transition: the isotropic Eliashberg equations give none down to 0.1 K with an assumed repulsion of μ* = 0.13, or even 0.10.", "The coupling makes the electrons 1 + λ = 1.03 times as heavy, and with that their heat capacity over the temperature is γ = 0.35 mJ/(mol K²) per formula unit. The bands alone give a plasma energy of E = 0.9 eV and a Fermi speed of v = 0.34 × 10⁶ m/s, in the mean over directions. With no isotropic transition, no gap, penetration depth or coherence length is given.", "With an eighth of the points on the mesh for the Fermi surface, λ comes out within 1%. The full mesh's density of states is within 3% of the converged one. The phonons' own mesh wasn't refined. The phonons were calculated directly at none of the wavevectors that would double the primitive cell, so an instability there could be missed."], "on_the_method": {"known_error": "In our tests on 39 superconductors it gave 0.3 to 5.5 times the measured transition temperature, and typically 1.3 times, on 20 its λ was typically 1.5 times the value inferred from experiment, and a few metals that hardly superconduct, or don't, got transitions of up to 12 K. Those runs had passed the checks that this one failed."}}, "run_times": {"this_property": ["r²SCAN single point (4 atoms, 6×6×6 k-mesh): 5 s on 4 vCPUs (AMD EPYC).", "r²SCAN relaxation, 2 runs (4 atoms): 7 s (9×9×9 k-mesh, 3 steps) and 8 s (15×15×15 k-mesh, 2 steps) on 4 vCPUs.", "r²SCAN DFPT electron–phonon coupling with its ground state, Boltzmann resistivity and Eliashberg equations (4 atoms, 9×9×9 k-mesh, 3×3×3 q-mesh, 22×22×22 fine k- and q-mesh): 10 min on 16 vCPUs (AMD EPYC).", "Together these used 2.7 vCPU-hours."]}}